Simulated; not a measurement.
{"formula": "VSb2Se4", "space_group": "C2/m", "property": "electric field gradients and quadrupole couplings", "method": {"name": "r²SCAN+rVV10", "program": "dft", "known_error": "In our tests on 74 crystals, none a known magnet or with a U, 83 quadrupole couplings lay typically 10% from the measured ones, but small ones can be far off, and in four salts with nearly degenerate d orbitals Fe's Mössbauer splittings were mostly 1.6 to 3 times too large."}, "notes": ["The gradients are for atoms at rest. Vzz is the tensor's principal value of largest size. A coupling is the size of eQVzz/h, for the isotope's tabulated quadrupole moment Q (Stone, IAEA, INDC(NDS)-0833, 2021). A site's number counts its element's sites in the structure's order.", "Spin–orbit coupling is left out, which can move the gradients at and beside Sb. In our tests it moved some heavy elements' by next to nothing, and Bi's in Bi₂Se₃ by over half.", "The gradients are those of the magnetic state, whose order, uneven filling of the orbitals or slight distortion can give a site a gradient or an asymmetry that the structure's symmetry forbids. Where it makes a site's atoms differ, the largest is given. An NQR line leaves out the hyperfine field of that order, which would split it.", "The remaining notes are on the crystal's structure and ground state.", "Without a U, the gap in r²SCAN+rVV10 of a compound with moments on an open d shell can be several times too narrow.", "r²SCAN+rVV10 can choose the wrong magnetic order, or give one to a crystal that really has none."], "caution": "Some of these results are doubtful; see the notes after them.", "structure": {"cell": {"a": 13.001, "b": 3.927, "c": 15.703, "beta": 114.04}, "sites": [["V", "2a", 0, 0, 0], ["V", "2c", 0, 0, 0.5], ["Sb", "4i", 0.2313, 0, 0.3738], ["Sb", "4i", 0.3569, 0, 0.1335], ["Se", "4i", 0.0122, 0, 0.1703], ["Se", "4i", 0.1593, 0, 0.6738], ["Se", "4i", 0.3493, 0, 0.9637], ["Se", "4i", 0.3926, 0, 0.5427]], "relaxed_in": "r²SCAN+rVV10", "starting_structure": "a guess, made by putting other elements into another crystal's structure, and relaxing or resizing it with learned potentials"}, "values": {"sites": {"V1": {"Vzz_1e21_V_per_m2": -1.64, "asymmetry": 0.91, "isotope": "51V", "quadrupole_coupling_size_MHz": 2.06, "highest_NQR_line_MHz": 0.401}, "V2": {"Vzz_1e21_V_per_m2": 1.01, "asymmetry": 0.18, "isotope": "51V", "quadrupole_coupling_size_MHz": 1.27, "highest_NQR_line_MHz": 0.271}, "Sb1": {"Vzz_1e21_V_per_m2": -16.1, "asymmetry": 0.16, "Vzz_axis": "at 37° to its shortest bond (to Se)", "isotope": "121Sb", "quadrupole_coupling_size_MHz": 212, "highest_NQR_line_MHz": 63.2}, "Sb2": {"Vzz_1e21_V_per_m2": -22.4, "asymmetry": 0.17, "Vzz_axis": "at 31° to its shortest bond (to Se)", "isotope": "121Sb", "quadrupole_coupling_size_MHz": 294, "highest_NQR_line_MHz": 87.7}, "Se1": {"Vzz_1e21_V_per_m2": -25.0, "asymmetry": 0.18}, "Se2": {"Vzz_1e21_V_per_m2": -24.1, "asymmetry": 0.25}, "Se3": {"Vzz_1e21_V_per_m2": 23.2, "asymmetry": 0.26}, "Se4": {"Vzz_1e21_V_per_m2": 19.2, "asymmetry": 0.35}}}, "ground_state": {"method": "r²SCAN+rVV10", "program": "dft", "energy_above_hull_meV_per_atom": 43, "magnetic_order": "ferromagnetic"}, "notes_on_the_results": {"notes": ["By Löwdin's projections, Sb1's p orbital along the axis of Vzz holds 0.91 electrons, and the two across it 0.78 each on average; Sb2's p orbital along the axis of Vzz holds 0.96 electrons, and the two across it 0.77 each on average. These counts move charge from anions to cations, so they compare only between sites with like neighbours, and to about 0.03 electron. In our tests an imbalance of under 0.2 electron followed the gradient poorly.", "Where the asymmetry is near 1, Vzz's sign and axis say little."]}, "run_times": {"this_property": ["r²SCAN+rVV10 single point with electric field gradients (14 atoms, 120 k-points, spin-polarised): 31 s on 16 vCPUs (AMD EPYC).", "r²SCAN+rVV10 single point (14 atoms, 120 k-points, spin-polarised): 44 s on 16 vCPUs (AMD EPYC).", "Together these used 20 vCPU-minutes."]}}